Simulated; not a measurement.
{"material": "amorphous Si₇₇B₂₃ oxide", "nominal_atomic_percent": {"B": 7.97, "O": 65.34, "Si": 26.69}, "how_its_cells_were_made": "The learned potential PET-MAD-S 1.6 cooled 6 melts of about 100 atoms (starting temperature 4500 K) at 120 K/ps, with its pressure corrected to DFT's, to 45% of their starting temperature, and then to 300 K in a few ps. VASP, in r²SCAN+rVV10 without spin, then relaxed each glass's atoms and volume at 0 K. Springs kept the hot anions from pairing. So fast a quench leaves more disorder than a real glass has, and the composition may really crystallise or unmix.", "caution": "Some of these results are doubtful; see the notes after them.", "cell": "Number 3 of 6. One cell's values scatter about the glass's.", "atoms_in_the_cell": {"B": 8, "O": 66, "Si": 27}, "structure": {"method": "A learned potential's quench, last relaxed in r²SCAN+rVV10 by our DFT code.", "cubic_cell_side_angstrom": 11.28, "positions_angstrom": {"B": [[2.95, 2.97, 2.64], [0.01, 3.96, 6.89], [2.14, 11.13, 9.13], [8.96, 1.27, 9.18], [11.01, 0.0, 4.62], [4.69, 0.78, 5.64], [5.95, 8.55, 8.14], [8.41, 3.73, 9.57]], "O": [[10.5, 3.4, 3.84], [4.04, 11.13, 4.89], [0.48, 5.18, 6.5], [4.97, 11.03, 2.16], [10.18, 1.34, 8.56], [10.97, 10.07, 5.27], [0.58, 5.3, 2.43], [2.12, 10.01, 6.27], [6.3, 3.84, 4.18], [1.59, 2.96, 2.8], [7.51, 10.42, 2.22], [4.34, 1.03, 6.94], [10.53, 1.11, 5.24], [5.75, 1.45, 5.11], [6.24, 9.77, 8.72], [11.18, 8.8, 10.33], [0.44, 9.37, 1.63], [7.5, 4.59, 9.02], [8.41, 0.04, 9.42], [8.27, 2.32, 4.89], [6.49, 0.82, 0.34], [5.1, 5.59, 8.3], [1.52, 0.88, 8.6], [5.23, 6.15, 4.92], [0.71, 3.21, 7.8], [6.84, 0.78, 7.54], [8.21, 2.38, 9.47], [3.79, 5.1, 11.17], [0.8, 7.74, 5.99], [0.56, 5.03, 11.08], [3.68, 4.03, 2.2], [3.6, 1.8, 2.91], [8.79, 8.36, 3.24], [0.37, 2.53, 10.31], [10.63, 3.27, 1.28], [8.34, 9.91, 7.18], [7.05, 5.1, 6.47], [9.24, 9.21, 0.76], [0.1, 9.48, 7.83], [2.07, 6.9, 0.77], [5.74, 5.61, 1.59], [4.87, 7.77, 2.86], [9.44, 7.88, 8.51], [6.85, 1.63, 2.77], [8.94, 7.74, 5.87], [0.25, 0.08, 3.36], [7.76, 6.08, 4.16], [7.0, 7.95, 1.32], [4.67, 8.15, 7.98], [10.71, 7.08, 0.97], [3.08, 6.9, 9.53], [2.27, 11.15, 1.65], [5.75, 3.2, 7.51], [6.97, 7.75, 7.69], [4.03, 8.51, 5.21], [0.58, 6.96, 8.46], [6.63, 8.37, 4.73], [2.73, 10.19, 9.62], [2.81, 6.37, 7.07], [5.17, 1.61, 9.44], [10.13, 3.46, 6.37], [3.88, 1.34, 0.35], [9.51, 4.19, 10.25], [2.19, 9.58, 3.69], [4.58, 7.59, 0.29], [5.59, 3.28, 0.31]], "Si": [[6.35, 4.65, 7.86], [6.48, 0.32, 1.89], [8.45, 8.3, 7.31], [0.35, 1.99, 8.8], [5.17, 7.7, 4.44], [8.12, 8.97, 1.88], [3.35, 6.66, 11.08], [8.08, 7.64, 4.5], [3.94, 6.72, 8.19], [5.31, 1.78, 11.02], [3.66, 0.63, 1.79], [10.87, 3.74, 11.03], [5.57, 7.23, 1.51], [5.52, 1.67, 7.88], [9.85, 2.57, 5.05], [10.73, 8.65, 0.59], [6.58, 5.24, 4.93], [3.11, 9.82, 5.01], [7.45, 10.75, 8.24], [10.98, 8.27, 8.83], [6.79, 2.3, 4.24], [1.27, 10.33, 2.6], [0.19, 3.73, 2.61], [1.19, 6.53, 7.02], [0.65, 9.32, 6.32], [4.73, 4.45, 1.03], [0.69, 6.09, 1.02]]}}, "density": {"method": "The volume that VASP's r²SCAN+rVV10 gave after the learned potential's quench.", "known_error": "It was 4% from the measured density (root mean square) in 45 oxide glasses and dense films.", "g_per_cm3": 2.2}, "thermal_conductivity": {"method": "Calculated by the harmonic theory of Allen and Feldman, in r²SCAN+rVV10 without spin, by our plane-wave PAW DFT code. That relaxed the cell's atoms again at its volume, to 0.003 eV/Å, and found its force constants by perturbation theory, at 500 eV and Γ. They were interpolated to 4×4×4 wavevectors, with the long-ranged forces of the Born charges. A mode's diffusivity sums its couplings to the others by the heat flux, and we gave that sum's delta function a Gaussian's standard deviation of 1.6 meV, which is four spacings of the lower half of the modes. The modes have Bose–Einstein statistics, and the structure is frozen at every temperature. Anharmonicity, the long free paths of sound waves, any electrons' heat and a film's interfaces are left out.", "known_error": "It usually reads low, and it failed its check on films. For about 55 bulk oxide glasses at room temperature, it gave a median 0.8 of the measured value, and 0.65 to 1.1 for eight in ten. About a quarter of those were measured as diffusivities, which we multiplied by our own heat capacities. For 19 oxide and nitride films the median was 0.8 too, but that range was 0.5 to 1.6, and it predicted the changes between one laboratory's films no better than assuming none. In–Zn and In–Ga–Zn oxides read 0.45 to 0.75, and no oxide of Hf or Zr could be checked. Other temperatures are nearly unchecked, and the cold values can be much lower still, as Si₃N₄'s was at 100 K.", "at_300_k_w_per_m_k": 0.837, "along_x_y_and_z_at_300_k_w_per_m_k": [0.788, 0.932, 0.791], "by_temperature_w_per_m_k": {"100 K": 0.432, "150 K": 0.587, "200 K": 0.695, "250 K": 0.776, "300 K": 0.837, "400 K": 0.923, "500 K": 0.979, "600 K": 1.02}}, "dielectric_response": {"method": "Perturbation theory in r²SCAN+rVV10 by our DFT code, on a shifted 2×2×2 mesh, with the ions' part from the harmonic modes at Γ. One soft mode can dominate that part in a cell.", "known_error": "These weren't themselves checked against measurements. In 356 oxide cells both constants were a median 2% above those of a method in VASP, whose static constant erred by about 25% against measured oxides. That one was 1.6 to 1.8 times too high for five of nine films with much La or Zr, and only 0.4 to 0.6 of the four highest measured constants, those of Nb₂O₅, SrTa₂O₆, LaLuO₃ and a bismuth borate.", "electronic_dielectric_constant": 2.16, "static_dielectric_constant": 3.72, "mean_born_charges_e": {"B": 2.14, "O": -1.57, "Si": 3.21}}, "notes_on_the_results": {"caution": ["In this cell, as last relaxed in r²SCAN+rVV10 by our DFT code, boron has only two neighbours within 2 Å at 1 of 8 sites. The learned potential's fast quench often leaves such atoms, which a real glass needn't have. In r²SCAN+rVV10, cells with them typically have a harmonic mode at 1,800 to 2,100 cm⁻¹, which cells without them lack."]}, "run_times": ["r²SCAN+rVV10 relaxation, perturbation theory with a field and Allen–Feldman sums in our DFT code (101 atoms): 496 s on 16 vCPUs (AMD EPYC)."]}